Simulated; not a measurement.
{"formula": "CrMn2B4", "space_group": "Immm", "property": "relaxed structure and formation energy", "method": {"name": "r²SCAN", "program": "dft", "known_error": "On magnetic metals in our tests, it missed measured formation enthalpies by 0.08 eV per atom and volumes by 2% on average. Its competing phases and elements may have used any of our builds. Put on one zero, their energies agreed within 0.13 meV per atom in nine of ten, but about one magnetic run in fifty ended in another state."}, "notes": ["A learned potential took the relaxation's first steps, and DFT finished it. No distortion of lower symmetry was looked for, except any that an order of spins or orbitals brings, so the crystal may be unstable against one.", "The hull is built from a list of measured and predicted phases of these elements, in the same method. Most of those were relaxed by a learned potential and then loosely by DFT, which in a few left the potential's cell as it was.", "In our tests the cohesive energies of 22 transition metals missed by 0.4 eV per atom on average, and a compound carries its elements' errors in proportion.", "The states at the Fermi level are averaged over about 0.1 eV.", "A label such as B1 counts that element's sites, in the structure's order.", "Our list of phases has no other structure of this formula, so none was compared.", "r²SCAN puts the magnetic metals Cr, Fe and Co too low in energy beside many of their compounds, so one that has been made can seem unstable, most of all where that element is among its competing phases. In our tests, the formation energies of CoSb, Co₂P, Zr₂Co, HfCo₂, FeGe, FeSi and Cr₃Si lay about 0.1 to 0.2 eV per atom above measured ones, but those of Pt's alloys with Cr or Fe (CrPt₃, FePt, FePt₃ and Fe₃Pt) lay about as far below.", "r²SCAN can give a metal moments that are too large, or that the real one lacks, and can choose the wrong order."], "structure": {"cell": {"a": 2.939, "b": 3.044, "c": 12.681}, "sites": [["Cr", "2a", 0, 0, 0], ["Mn", "4j", 0.5, 0, 0.186], ["B", "4i", 0, 0, 0.4331], ["B", "4j", 0.5, 0, 0.3593]], "relaxed_in": "r²SCAN", "before_relaxation": {"source": "a calculated one, made by putting other elements into a structure from the Materials Project or the Crystallography Open Database and relaxing it with the learned potential PET-OMat", "space_group": "Immm", "cell": {"a": 2.953, "b": 2.978, "c": 12.675}, "sites": [["Cr", "2a", 0, 0, 0], ["Mn", "4j", 0.5, 0, 0.1847], ["B", "4i", 0, 0, 0.4321], ["B", "4j", 0.5, 0, 0.3566]]}}, "values": {"formation_energy_eV_per_atom": -0.42, "energy_above_hull_meV_per_atom": 2, "cohesive_energy_eV_per_atom": 5.38, "band_gap_eV": 0.0, "states_at_fermi_level_per_eV_per_atom": 0.37, "unenhanced_sommerfeld_coefficient_mJ_per_K2_per_mol_of_atoms": 0.88, "density_g_per_cm3": 6.01, "volume_Å3_per_atom": 8.1, "magnetic_order": "ferrimagnetic", "kind_of_order_is_decided_in_this_method": true, "net_moment_μB_per_formula_unit": 3.49, "dimensions_of_bonding": 3, "is_polar": false, "nearest_neighbours_Å": {"B–B": 1.7, "Mn–B": 2.14, "Cr–B": 2.28}, "neighbours": {"Cr": "12 B (8 at 2.28 and 4 at 2.34 Å), 4 Mn at 2.78 Å and 4 Cr (2 at 2.94 and 2 at 3.04 Å)", "Mn": "7 B (2 at 2.14, 4 at 2.19 and 1 at 2.20 Å), 8 Mn (4 at 2.67, 2 at 2.94 and 2 at 3.04 Å) and 2 Cr at 2.78 Å", "B1": "3 B (1 at 1.70 and 2 at 1.74 Å), 2 Mn at 2.14 Å and 4 Cr at 2.28 Å", "B2": "2 B at 1.74 Å (115° apart), 5 Mn (4 at 2.19 and 1 at 2.20 Å) and 2 Cr at 2.34 Å"}, "lowest_mixture_of_other_formulas": [{"formula": "CrMnB3", "space_group": "Cmcm", "share_of_atoms": 0.714, "formation_energy_eV_per_atom": -0.403, "structure_is_from": "OQMD"}, {"formula": "MnB", "space_group": "Pnma", "share_of_atoms": 0.286, "formation_energy_eV_per_atom": -0.468, "structure_is_from": "the Materials Project"}], "energy_above_that_mixture_meV_per_atom": 2}, "notes_on_the_results": {"notes": ["The formation energy is relative to antiferromagnetic bcc Cr, antiferromagnetic δ-Mn (lower in r²SCAN than its usual form) and α-rhombohedral B.", "The relaxed crystal is itself among the listed phases, one built by analogy."]}, "run_times": {"relaxation_and_ground_state": ["The learned potential PET-OMat, first guess at the structure, which DFT may not use (7 atoms): 10 s on 4 vCPUs (AMD EPYC).", "r²SCAN single point, 22 runs: from 4 s (7 atoms, 160 k-points, spin-polarised) to 62 s (7 atoms, 1,600 k-points, spin-polarised) on 4 vCPUs, summing to 7.8 min.", "r²SCAN relaxation, 5 runs: from 16 s (7 atoms, 675 k-points, 7 steps) to 49 s (14 atoms, 405 k-points, spin-polarised, 8 steps) on 4 vCPUs, summing to 2.7 min.", "r²SCAN relaxation (7 atoms, 1,600 k-points, spin-polarised, 6 steps): 9 s on 16 vCPUs (AMD EPYC).", "r²SCAN single point with band energies (7 atoms, 1,600 k-points, bands at 626 k-points, spin-polarised): 29 s on 4 vCPUs (AMD EPYC 9R45).", "Together these used 47 vCPU-minutes."]}}